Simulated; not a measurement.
{"formula": "C12H6N2O9Re2", "space_group": "P-1", "property": "relaxed structure and formation energy", "method": {"name": "r²SCAN+rVV10", "program": "dft", "known_error": "On molecular and organic crystals with hydrogen in our tests, none with a Hubbard U, it put 14 formation energies 0.1 eV per atom below their measured enthalpies, and made volumes 5% too small, on average. Its competing phases and elements may have used any of our builds. Put on one zero, their energies agreed within 0.13 meV per atom in nine of ten, but about one magnetic run in fifty ended in another state."}, "notes": ["DFT took every step of the relaxation. No distortion of lower symmetry was looked for, except any that an order of spins or orbitals brings, so the crystal may be unstable against one.", "The values with spin–orbit coupling rest on a further run, with no atom moved. All the others leave it out.", "The hull is built from a list of measured and predicted phases of these elements, in the same method. Most of those were relaxed by a learned potential and then loosely by DFT, which in a few left the potential's cell as it was.", "In our tests the cohesive energies of 22 transition metals missed by 0.4 eV per atom on average, and a compound carries its elements' errors in proportion.", "The cohesive energy is relative to free atoms, and not to free molecules.", "An organic compound can lie far above the hull and still keep, since its bonds change only over high barriers.", "The groups are judged by their atoms' distances, and leave out bonds to metals.", "A label such as Re1 counts that element's sites, in the structure's order.", "The formation energy is relative to hcp Re, graphite, O₂ molecules, N₂ molecules and H₂ molecules.", "Our list of phases has no other structure of this formula, so none was compared.", "In a crystal of molecules, the gap in r²SCAN+rVV10 was typically 35 to 45% narrower than by G₀W₀ in our tests."], "caution": "Some of these results are doubtful; see the notes after them.", "structure": {"cell": {"a": 7.688, "b": 8.675, "c": 12.396, "alpha": 101.14, "beta": 90.19, "gamma": 100.89}, "sites": [["Re", "2i", 0.1063, 0.2355, 0.1673], ["Re", "2i", 0.2417, 0.1797, 0.3902], ["C", "2i", -0.0019, 0.1961, 0.4395], ["C", "2i", 0.0178, 0.6133, 0.7365], ["C", "2i", 0.0159, 0.2747, 0.0346], ["C", "2i", 0.0839, 0.9488, 0.8292], ["C", "2i", 0.1548, 0.9492, 0.3287], ["C", "2i", 0.2549, 0.0842, 0.0976], ["C", "2i", 0.3079, 0.4174, 0.4208], ["C", "2i", 0.3362, 0.1475, 0.5263], ["C", "2i", 0.3267, 0.432, 0.1641], ["C", "2i", 0.3901, 0.4123, 0.8442], ["C", "2i", 0.4663, 0.172, 0.3148], ["C", "2i", 0.4695, 0.6883, 0.1442], ["O", "2i", 0.041, 0.6995, 0.0455], ["O", "2i", 0.0892, 0.5263, 0.6796], ["O", "2i", 0.1003, 0.817, 0.2918], ["O", "2i", 0.1429, 0.794, 0.5351], ["O", "2i", 0.1909, 0.0617, 0.8307], ["O", "2i", 0.3405, -0.0056, 0.0594], ["O", "2i", 0.3469, 0.5541, 0.4349], ["O", "2i", 0.3971, 0.1268, 0.6061], ["O", "2i", 0.4043, 0.8293, 0.7311], ["N", "2i", 0.3079, 0.5823, 0.1673], ["N", "2i", 0.499, 0.4281, 0.1502], ["H", "2i", 0.1884, 0.6124, 0.1629], ["H", "2i", 0.3154, 0.3719, 0.7655], ["H", "2i", 0.2969, 0.4133, 0.9103], ["H", "2i", 0.4489, 0.6662, 0.8394], ["H", "2i", 0.4601, 0.7117, 0.061], ["H", "2i", 0.4928, 0.8017, 0.2024]], "relaxed_in": "r²SCAN+rVV10", "before_relaxation": {"source": "a measured one from the Crystallography Open Database", "space_group": "P-1", "cell": {"a": 7.947, "b": 8.777, "c": 12.669, "alpha": 99.09, "beta": 90.07, "gamma": 101.33}, "sites": [["Re", "2i", 0.1151, 0.2469, 0.1668], ["Re", "2i", 0.241, 0.1894, 0.383], ["C", "2i", 0.0048, 0.2006, 0.4321], ["C", "2i", 0.0098, 0.6048, 0.7465], ["C", "2i", 0.0274, 0.2814, 0.0342], ["C", "2i", 0.0743, 0.9334, 0.826], ["C", "2i", 0.1654, 0.9629, 0.3267], ["C", "2i", 0.2582, 0.0991, 0.1003], ["C", "2i", 0.3046, 0.4235, 0.4138], ["C", "2i", 0.324, 0.1547, 0.5185], ["C", "2i", 0.3282, 0.442, 0.1614], ["C", "2i", 0.3968, 0.4047, 0.8485], ["C", "2i", 0.4638, 0.1829, 0.3157], ["C", "2i", 0.4751, 0.6979, 0.1493], ["O", "2i", 0.0275, 0.6991, 0.0458], ["O", "2i", 0.0808, 0.5208, 0.6972], ["O", "2i", 0.1207, 0.8335, 0.2926], ["O", "2i", 0.1276, 0.7924, 0.5404], ["O", "2i", 0.1803, 0.0392, 0.8245], ["O", "2i", 0.3404, 0.0153, 0.0628], ["O", "2i", 0.3399, 0.5561, 0.4306], ["O", "2i", 0.3741, 0.1336, 0.599], ["O", "2i", 0.4083, 0.8211, 0.7248], ["N", "2i", 0.3137, 0.5883, 0.1594], ["N", "2i", 0.495, 0.4414, 0.154], ["H", "2i", 0.2164, 0.6175, 0.1638], ["H", "2i", 0.3214, 0.3709, 0.7854], ["H", "2i", 0.3282, 0.4055, 0.9118], ["H", "2i", 0.4644, 0.643, 0.8491], ["H", "2i", 0.4768, 0.7391, 0.0826], ["H", "2i", 0.495, 0.7848, 0.2085]]}}, "values": {"formation_energy_eV_per_atom": -0.522, "energy_above_hull_meV_per_atom": 275, "cohesive_energy_eV_per_atom": 5.61, "band_gap_eV": 3.18, "gap_is_direct": true, "least_direct_gap_eV": 3.18, "density_g_per_cm3": 2.9, "volume_Å3_per_atom": 12.84, "magnetic_order": "none", "formation_energy_with_spin_orbit_eV_per_atom": -0.515, "band_gap_with_spin_orbit_eV": 3.15, "least_direct_gap_with_spin_orbit_eV": 3.15, "covalent_groups_of_non_metals_per_formula_unit": {"CO": 9, "C3H6N2": 1}, "dimensions_of_bonding": 0, "is_polar": false, "nearest_neighbours_Å": {"N–H": 1.01, "C–H": 1.09, "C–O": 1.14, "C–N": 1.33, "Re–C": 1.9}, "neighbours": {"Re1": "5 C at 1.90 to 2.17 Å and 1 Re at 3.10 Å [ReC₅ square pyramid]", "Re2": "5 C at 1.92 to 1.99 Å and 1 Re at 3.10 Å [ReC₅ square pyramid]", "C1, C2, C3, C4, C5, C6, C7, C8 and C11": "1 O at 1.14 to 1.16 Å and 1 Re at 1.90 to 1.99 Å (O–C–Re 177 to 179°)", "C9": "2 N at 1.33 and 1.34 Å (107° apart) and 1 Re at 2.17 Å", "C10 and C12": "2 H at 1.09 Å (109° apart), 1 N at 1.46 to 1.47 Å and 1 C at 1.53 Å (N–C–C 101°)", "O1, O2, O3, O4, O5, O6, O7, O8 and O9": "1 C at 1.14 to 1.16 Å", "N1 and N2": "1 H at 1.01 Å and 2 C at 1.33 to 1.47 Å (C–N–C 113 to 114°)", "H1 and H4": "1 N at 1.01 Å, facing 1 O at 2.17 to 2.20 Å (N–H···O 136 to 148°)", "H2, H3, H5 and H6": "1 C at 1.09 Å"}, "lowest_mixture_of_other_formulas": [{"formula": "NH4HCO3", "space_group": "Pccn", "share_of_atoms": 0.323, "formation_energy_eV_per_atom": -0.965, "structure_is_from": "the Materials Project"}, {"formula": "C", "share_of_atoms": 0.306}, {"formula": "ReO2", "space_group": "Pbcn", "share_of_atoms": 0.194, "formation_energy_eV_per_atom": -1.69, "structure_is_from": "the Materials Project"}, {"formula": "C3H3O3N3", "space_group": "C2/c", "share_of_atoms": 0.129, "formation_energy_eV_per_atom": -0.711, "structure_is_from": "the Materials Project"}, {"formula": "CO2", "space_group": "Pa-3", "share_of_atoms": 0.048, "formation_energy_eV_per_atom": -1.384, "structure_is_from": "the Materials Project"}], "energy_above_that_mixture_meV_per_atom": 275}, "measured": ["Measured at 295 K: a = 7.947 Å, b = 8.777 Å, c = 12.669 Å, α = 99.09°, β = 90.07° and γ = 101.33° (Chen et al., Dalton transactions, 2012; COD 7018204). The relaxed volume is 6.9% smaller. In the measured cell, the relaxed fractional coordinates put every atom but H within 0.25 Å of its measured place, and every H within 0.35 Å. A measured place of H is often rough, above all where it was found with X-rays, which hardly see H and put it too near the atom that it is bonded to. One C atom's nearest O in the measured crystal lies at 1.12 Å, and in the relaxed one those two lie 1.14 Å apart. Either the calculation or the measurement may be at fault, since published coordinates are often much less sure than the cell."], "notes_on_the_results": {"notes": ["Its volume ends 7% smaller than in the measured structure from which it began. The calculation leaves out thermal and zero-point expansion.", "The strongest bonds, judged by their lengths, form separate Re₂C₁₂O₉N₂H₆ groups, and the shortest contact between those is O–H at 2.17 Å. Between atoms other than H it is O–O at 2.86 Å.", "Started from a learned potential's guess instead, DFT ends with 62 of the 62 atoms over 0.15 Å from the places that are given, by up to 2.56 Å for H, in a cell that is strained by up to 4%. That is 53 meV lower for all 62 atoms together.", "No moments survive from a start with parallel spins.", "The band gap is direct, at the zone-boundary point k = (0.5, −0.5, 0.5). The valence bands are as high at a point near k = (−0.17, 0.42, 0.33), to within 0.01 eV. Here k is in the reciprocal axes of the conventional cell."]}, "run_times": {"relaxation_and_ground_state": ["The learned potential PET-MAD, first guess at the structure, which DFT may not use (62 atoms): 86 s on 4 vCPUs (AMD EPYC).", "r²SCAN+rVV10 single point, 3 runs (62 atoms): from 11 s (8 k-points) to 42 s (12 k-points, spin-polarised) on 16 vCPUs (Intel Xeon), summing to 84 s.", "r²SCAN+rVV10 relaxation, 6 runs (62 atoms): from 19 s (18 k-points, 2 steps) to 70 s (12 k-points, 15 steps) on 16 vCPUs, summing to 4.6 min.", "r²SCAN+rVV10 single point with band energies, 2 runs (62 atoms, 18 k-points): 46 s (bands at 53 k-points) and 53 s (bands at 70 k-points) on 16 vCPUs (Intel Xeon).", "r²SCAN+rVV10+SOC single point with band energies (62 atoms, 8 k-points, bands at 13 k-points): 52 s on 16 vCPUs (Intel Xeon).", "Together these used 2.4 vCPU-hours."]}}